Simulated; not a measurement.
{"series": "Co adatoms on Pt(111), with a pseudomorphic cap beneath them", "what_changes": "the cap", "about": "These values are gathered from the members' own records, and the series may have further members that aren't given here. A pair of members is compared in the methods that have both. The methods disagree on it if two put it in opposite orders, each by more than any stated margin, and it's otherwise too close to tell if one is within that margin. Signs are counted likewise. A percentage is null where the mean size is within the margin. Agreement between methods doesn't show that they're right.", "quantities": [{"quantity": "barrier for hopping, in the easiest direction, in eV", "methods_and_checks": [{"for": ["none"], "about": "Plane-wave PAW in the DFT code. Sites and paths were searched on a learned potential that was corrected to each member's first method, and were converged in every semilocal one, while any hybrid's values are single points. A barrier for hopping is the highest saddle on the lowest route that was found from the adatom's lowest site to a copy of it, less that site's energy. On flat faces, mostly of metals, r²SCAN+rVV10's barriers have a median error of 26% against 87 measurements, which misses our mark of 20%."}, {"for": ["1 Cu layer", "1 Ru layer", "2 Ru layers", "1 Ag layer", "2 Ag layers"], "about": "Plane-wave PAW in the DFT code. Sites and paths were searched on a learned potential that was corrected to each member's first method, and were converged in every semilocal one, while any hybrid's values are single points. A barrier for hopping is the highest saddle on the lowest route that was found from the adatom's lowest site to a copy of it, less that site's energy. On flat faces, mostly of metals, r²SCAN+rVV10's barriers have a median error of 26% against 87 measurements, which misses our mark of 20%. No strained, capped, alloyed or partly covered metal was among them."}], "members": [{"member": "none", "note": "Its own record lists a doubt.", "r²SCAN+rVV10": 0.159, "PBEsol": 0.232, "RPBE": 0.186}, {"member": "1 Cu layer", "note": "Its own record lists a doubt.", "r²SCAN+rVV10": 0.079, "PBEsol": 0.23, "RPBE": 0.05}, {"member": "1 Ru layer", "note": "Its own record lists a doubt.", "PBEsol": 0.441, "r²SCAN+rVV10": 0.123, "RPBE": 0.32}, {"member": "2 Ru layers", "r²SCAN+rVV10": 0.265, "PBEsol": 0.379, "RPBE": 0.296}, {"member": "1 Ag layer", "note": "Its own record lists a doubt.", "PBEsol": 0.071, "r²SCAN+rVV10": 0.053, "RPBE": 0.037}, {"member": "2 Ag layers", "note": "Its own record lists a doubt.", "PBEsol": 0.056, "r²SCAN+rVV10": 0.038, "RPBE": 0.01}], "agreement": {"margin": 0.02, "all methods": {"on_each_member's_sign": {"agree": 5, "disagree": 0, "too_close_to_tell": 1}, "on_each_pair's_order": {"agree": 10, "disagree": 2, "too_close_to_tell": 3}}, "PBEsol against r²SCAN+rVV10": {"on_each_member's_sign": {"agree": 6, "disagree": 0}, "on_each_pair's_order": {"agree": 11, "disagree": 2, "too_close_to_tell": 2}, "mean_difference": 0.115, "mean_absolute_difference_as_percent_of_the_mean_size": 96.5, "mean_absolute_difference_in_changes_between_members_as_percent_of_their_mean_size": 129.6}, "RPBE against r²SCAN+rVV10": {"on_each_member's_sign": {"agree": 5, "disagree": 0, "too_close_to_tell": 1}, "on_each_pair's_order": {"agree": 11, "disagree": 2, "too_close_to_tell": 2}, "mean_difference": 0.0303, "mean_absolute_difference_as_percent_of_the_mean_size": 45.7, "mean_absolute_difference_in_changes_between_members_as_percent_of_their_mean_size": 90.2}}}, {"quantity": "adsorption energy, in eV", "methods_and_checks": ["Plane-wave PAW in the DFT code. Sites and paths were searched on a learned potential that was corrected to each member's first method, and were converged in every semilocal one, while any hybrid's values are single points. An adsorption energy is from the clean slab and the free atom, and is negative where the atom binds. Against 26 measured adsorption energies of metal atoms, nearly all on metals, r²SCAN+rVV10's median error is 26% (0.53 eV; always guessing the measured median gives 15%), and it binds too strongly in 21. That misses our mark of 10%."], "members": [{"member": "none", "note": "Its own record lists a doubt.", "r²SCAN+rVV10": -4.154, "PBEsol": -4.478, "RPBE": -3.414}, {"member": "1 Cu layer", "note": "Its own record lists a doubt.", "r²SCAN+rVV10": -3.41, "PBEsol": -3.721, "RPBE": -2.541}, {"member": "2 Cu layers", "note": "Its own record lists a doubt, and the adatom is only metastable on the surface. A rearranged structure has an adsorption energy of -4.04 eV in PBEsol.", "PBEsol": -3.838, "r²SCAN+rVV10": -3.472, "RPBE": -2.52}, {"member": "1 Ru layer", "note": "Its own record lists a doubt.", "PBEsol": -5.557, "r²SCAN+rVV10": -4.586, "RPBE": -4.249}, {"member": "2 Ru layers", "r²SCAN+rVV10": -3.974, "PBEsol": -4.803, "RPBE": -3.491}, {"member": "1 Ag layer", "note": "Its own record lists a doubt.", "PBEsol": -2.975, "r²SCAN+rVV10": -2.815, "RPBE": -2.04}, {"member": "2 Ag layers", "note": "Its own record lists a doubt.", "PBEsol": -2.83, "r²SCAN+rVV10": -2.663, "RPBE": -1.915}], "agreement": {"margin": 0.02, "all methods": {"on_each_member's_sign": {"agree": 7, "disagree": 0}, "on_each_pair's_order": {"agree": 19, "disagree": 2}}, "PBEsol against r²SCAN+rVV10": {"on_each_member's_sign": {"agree": 7, "disagree": 0}, "on_each_pair's_order": {"agree": 20, "disagree": 1}, "mean_difference": -0.447, "mean_absolute_difference_as_percent_of_the_mean_size": 12.5, "mean_absolute_difference_in_changes_between_members_as_percent_of_their_mean_size": 42.3}, "RPBE against r²SCAN+rVV10": {"on_each_member's_sign": {"agree": 7, "disagree": 0}, "on_each_pair's_order": {"agree": 19, "disagree": 2}, "mean_difference": 0.701, "mean_absolute_difference_as_percent_of_the_mean_size": 19.6, "mean_absolute_difference_in_changes_between_members_as_percent_of_their_mean_size": 29.4}}}]}